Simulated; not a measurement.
{"subject": "Segregation of C as an interstitial to the (112)[1-10] symmetric tilt boundary of WSi2 (C11b)", "series": ["Guests as interstitials at the (112)[1-10] symmetric tilt boundary of WSi2 (C11b), in which the guest changes", "C as an interstitial at the grain boundaries of WSi2 (C11b), in which the boundary changes"], "method": "Plane-wave PAW r²SCAN, at a cutoff of 390 eV, with no spin–orbit coupling, zero-point energy or entropy. The periodic cell has 168 sites and one guest for every 0.82 nm² of the boundary, 9.1 Å from its images. Its size is fixed, and its second boundary, whose atoms are held, is 14.1 Å away. The learned potential PET-MAD proposed forms at the boundary from 57 starts. r²SCAN relaxed 6 of those forms, mostly the likeliest to be lowest. The perfect crystal, in a cell of 81 sites, was searched likewise. The potential also started the guest on the host's sites, with that atom pushed into a hole or onto the face, and in further holes. Forms that DFT found lower from those are included. Throughout, the perfect crystal included, the guest is an added atom. It may prefer another sort of site, which isn't compared here. A guest beside a vacancy wasn't tried, and a large one may lie lower there. Relaxations ran to 0.015 eV/Å, looser than the program's default, on 5 k-points with a Gaussian smearing of 0.25 eV. Each energy is a single point on 24 k-points, at a smearing of 0.15 eV, with a search for lower electronic states, extrapolated to no smearing. In those the program solves a few k-points and interpolates to the rest, which isn't its default, and the search's trials take a coarser mesh. The other cells' meshes are about as dense. The other methods are such single points on r²SCAN's lowest structures, scaled to their own volume of WSi2: PBEsol (390 eV, lengths × 0.9988) and RPBE (390 eV, lengths × 1.011). Neighbours are an element's atoms up to 1.25 times as far as its nearest. A Bader charge is left out where the program warned that the basins are ill-defined. A segregation energy is a form's energy less that of the guest's lowest form in the perfect crystal, so a negative one means that the boundary binds it. The perfect crystal's two low forms were also relaxed in r²SCAN in a cell of 432 sites, where that method puts the other one lower. That changes its lowest energy by -0.09 eV in r²SCAN, -0.08 eV in PBEsol and -0.11 eV in RPBE, and the segregation energies count from there. Whether the guest would dissolve or precipitate isn't tested.", "known_errors": "In our tests on 6 cases in conducting compounds, twice the area moved the lowest segregation energy by 0.03 eV on average (3% of the mean size, and at most 0.05 eV), and the change in the work of separation by 0.02 eV on average (2% of the mean size, and at most 0.03 eV). Harder searches on other potentials found a form over 0.05 eV lower, in the bulk or at the boundary, in 1 of 20 random cases, and on the faces in 1 of 20. The wider cells were of NiAl, RuAl and TiN, the searches were in those, ZrN and TaN, and neither had a silicide or an antisite. An added guest in a conducting compound has many forms. In MoSi2 and WSi2 a defect's energy can converge slowly with the cell's size. So a weak binding's sign may differ at a lower coverage. ", "lab_check": "Too few measurements could be compared to pass or fail our segregation energies in conducting compounds. Against the only one, a loosely measured free energy in NiAl, r²SCAN bound the guest too strongly, by 438% of the measured size.", "clean_boundary": {"method": "r²SCAN", "crystal": "C11b", "disorientation_deg": 60.27, "energy_J_m2": 1.663, "excess_volume_A": 0.39, "work_of_separation_J_m2": 3.43, "roomiest_hole_radius_A": 2.3, "roomiest_hole_radius_in_the_bulk_A": 1.74, "repeat_in_coincidence_cells": 1, "found_by": "A search of 8,055 trials on interatomic potentials, ranked by the learned PET-MAD, varied the grains' slide, the boundary's number of atoms and its repeat, at the crystal's composition. r²SCAN relaxed the lowest candidates, and this is the lowest of those that ended soundly, or the simplest that ties with it. Another form lies within 3% of its energy."}, "in_the_perfect_crystal": [{"form": "interstitial", "r²SCAN": {"nearest_site_of_the_clean_cell_A": 1.63, "guest_to_neighbours_A": {"Si": [1.83, 1.83, 1.95], "W": [2.01, 2.19]}, "guest_Voronoi_volume_A3": 8.4, "largest_move_of_the_host_A": 0.24, "guest_Bader_charge_e": -2.63}}, {"form": "interstitial", "r²SCAN": {"nearest_site_of_the_clean_cell_A": 1.61, "guest_to_neighbours_A": {"W": [1.89, 1.89], "Si": [2.12, 2.12, 2.12, 2.12]}, "guest_Voronoi_volume_A3": 8.6, "largest_move_of_the_host_A": 0.28, "guest_Bader_charge_e": -2.21, "above_the_lowest_eV": 0.1}}], "at_the_boundary": [{"form": "interstitial, on the plane", "such_places_per_nm2": 4.88, "r²SCAN": {"nearest_site_of_the_clean_cell_A": 2.19, "guest_to_neighbours_A": {"W": [2.1, 2.1, 2.24, 2.24], "Si": [2.31, 2.31]}, "guest_Voronoi_volume_A3": 10.9, "largest_move_of_the_host_A": 0.19, "segregation_energy_eV": -2.2}}, {"form": "interstitial, 1.2 Å from the plane", "such_places_per_nm2": 19.51, "r²SCAN": {"nearest_site_of_the_clean_cell_A": 1.66, "guest_to_neighbours_A": {"W": [1.94, 1.95], "Si": [2.03, 2.04, 2.05]}, "guest_Voronoi_volume_A3": 10.7, "largest_move_of_the_host_A": 0.3, "guest_Bader_charge_e": -2.13, "segregation_energy_eV": -1.89}}, {"form": "interstitial, on the plane", "such_places_per_nm2": 9.75, "r²SCAN": {"nearest_site_of_the_clean_cell_A": 1.6, "guest_to_neighbours_A": {"Si": [1.91, 1.91, 1.97, 1.97], "W": [1.99]}, "guest_Voronoi_volume_A3": 9.8, "largest_move_of_the_host_A": 0.42, "guest_Bader_charge_e": -2.7, "segregation_energy_eV": -1.11}}, {"form": "interstitial, 2.5 Å from the plane", "such_places_per_nm2": 9.75, "r²SCAN": {"nearest_site_of_the_clean_cell_A": 1.39, "guest_to_neighbours_A": {"Si": [1.8, 1.81], "W": [1.99, 2.27, 2.28]}, "guest_Voronoi_volume_A3": 9.9, "largest_move_of_the_host_A": 0.47, "guest_Bader_charge_e": -2.31, "segregation_energy_eV": -0.95}}, {"form": "interstitial, 1.9 Å from the plane", "such_places_per_nm2": 19.51, "r²SCAN": {"nearest_site_of_the_clean_cell_A": 0.98, "guest_to_neighbours_A": {"Si": [1.77, 1.95, 2.04], "W": [2.29, 2.33, 2.55]}, "guest_Voronoi_volume_A3": 9.8, "largest_move_of_the_host_A": 0.85, "guest_Bader_charge_e": -2.31, "segregation_energy_eV": -0.84}}], "lowest_form": {"segregation_energy_eV": {"r²SCAN": -2.2, "PBEsol": -2.23, "RPBE": -1.98}, "agreement": "The methods agree on the sign. In r²SCAN, PBEsol and RPBE the boundary binds the guest. They span 0.25 eV, or 11% of the largest."}, "cohesion": {"method": "The cell is parted at the weakest cut that was found for the clean boundary (others may be as weak) by 13 Å of vacuum, with a dipole correction, and relaxed. The change in the work of separation is the guest's energy on the faces less that in its lowest form at the boundary (Rice and Wang's measure), so a positive one strengthens it and a negative one embrittles it. This is ideal brittle parting, with no plasticity, and it matters only as far as the guest gathers there. r²SCAN relaxed 5 of the potential's forms on the faces.", "lab_check": "Too few measurements could be compared to pass or fail our changes to cohesion in conducting compounds. r²SCAN had the right sign for 0 of 2 guests that mechanical tests find to strengthen NiAl's boundaries, or for 2 of 2 with the guest left where the cut finds it. No other compound was checked.", "with_the_guest_in_its_lowest_form_on_or_just_under_either_face": {"form": "added, 0.7 Å beneath the outermost plane of a face that ends in Si, though open to the vacuum, near a site of Si, whose atom it has pushed out", "r²SCAN": {"site_without_the_guest": {"neighbours": "1 Si at a mean 2.33 Å and 3 W at a mean 2.60 Å"}, "guest_to_the_pushed_atom_A": 3.45, "guest_off_that_site_A": 0.74, "guest_to_neighbours_A": {"Si": [1.89], "W": [2.11, 2.18, 2.24]}, "largest_move_of_the_host_but_for_the_pushed_atom_A": 0.49, "guest_Bader_charge_e": -1.74, "change_in_work_function_eV": -0.12, "segregation_energy_eV": -3.59}, "change_in_work_of_separation_eV_per_guest": {"r²SCAN": -1.39, "PBEsol": -1.33, "RPBE": -1.3}, "at_this_coverage": {"r²SCAN": {"J_m2": -0.27, "percent_of_the_clean_work": -7.9}}, "agreement": "The methods agree on the sign. In r²SCAN, PBEsol and RPBE it lowers the work of separation of the boundary. They span 0.09 eV, or 6% of the largest."}, "with_the_guest_left_where_that_cut_finds_it": {"form": "added, 0.6 Å beneath the outermost plane of a face that ends in Si, though open to the vacuum", "r²SCAN": {"guest_to_neighbours_A": {"Si": [1.87, 1.89], "W": [2.18, 2.4, 2.4]}, "largest_move_of_the_host_A": 1.08, "guest_Bader_charge_e": -2.04, "change_in_work_function_eV": 0.17, "segregation_energy_eV": -3.12}, "change_in_work_of_separation_eV_per_guest": {"r²SCAN": -0.92, "PBEsol": -0.73, "RPBE": -0.84}, "at_this_coverage": {"r²SCAN": {"J_m2": -0.18, "percent_of_the_clean_work": -5.2}}, "agreement": "The methods agree on the sign. In r²SCAN, PBEsol and RPBE it lowers the work of this parting, which isn't the easiest. They span 0.19 eV, or 21% of the largest."}}, "structure": {"about": "The lowest form at the boundary, relaxed in r²SCAN, in Å, from the guest outwards. The boundary is normal to z.", "cell": [[9.084, 0.0, 0.0], [4.542, 9.029, 0.0], [0.0, 0.0, 28.266]], "atoms": "C 0.00 0.00 0.00; W 0.00 -0.31 -2.07; W 0.00 -0.31 2.07; W 2.09 0.82 0.00; W -2.09 0.82 0.00; Si 0.00 2.01 -1.13; Si 0.00 2.01 1.13; Si 0.00 -2.67 -1.12; Si 0.00 -2.67 1.12; Si -2.32 -1.39 1.38; Si 2.32 -1.39 -1.38; Si 2.32 -1.39 1.38; Si -2.32 -1.39 -1.38; Si 2.28 0.82 -2.77; Si -2.28 0.82 -2.77; Si -2.28 0.82 2.77; Si 2.28 0.82 2.77; Si 0.00 1.94 -3.56; Si 0.00 1.94 3.56; Si 2.28 3.16 -1.35; Si -2.28 3.16 1.35; Si -2.29 3.16 -1.35; Si 2.29 3.16 1.35; W 2.26 -3.64 0.00; W -2.26 -3.64 0.00; Si 0.00 -2.57 -3.56; Si 0.00 -2.57 3.56; W 0.00 4.23 -2.24; W 0.00 4.23 2.24; Si 0.00 -0.34 -4.82; Si 0.00 -0.34 4.82; W 2.25 -1.43 -4.10; W -2.25 -1.43 -4.10; W -2.25 -1.43 4.10; W 2.25 -1.43 4.10; Si 4.54 1.92 -1.09; Si 4.54 1.92 1.09; W -4.54 -0.31 2.22; W -4.54 -0.31 -2.22; Si 2.27 -3.69 -2.77; Si -2.27 -3.69 -2.77; Si -2.27 -3.69 2.78; Si 2.27 -3.69 2.78; Si -4.54 -2.62 1.12; Si -4.54 -2.62 -1.12; W 2.26 3.07 -4.09; W -2.26 3.07 -4.09; W -2.26 3.07 4.09; W 2.26 3.07 4.09; Si -2.28 0.82 -5.43; Si 2.28 0.82 -5.43; Si -2.28 0.82 5.43; Si 2.28 0.82 5.43; Si 4.54 1.94 -3.56; Si 4.54 1.94 3.56; Si -4.54 -2.57 3.56; Si -4.54 -2.57 -3.56; Si 0.00 4.20 -4.77; Si 0.00 4.20 4.77; W 0.00 1.93 -6.09; W 0.00 1.93 6.09; W 4.54 4.20 -2.23; W 4.54 4.20 2.23; Si -4.54 -0.32 -4.77; Si -4.54 -0.32 4.77; W 0.00 -2.58 -6.11; W 0.00 -2.58 6.11; Si -2.27 -3.70 -5.43; Si 2.27 -3.70 -5.43; Si -2.27 -3.69 5.43; Si 2.27 -3.69 5.43; Si -2.27 -1.46 -6.73; Si 2.27 -1.46 -6.73; Si -2.27 -1.46 6.73; Si 2.27 -1.46 6.73; Si 0.00 -0.32 -7.43; Si 0.00 -0.32 7.43; Si -2.27 3.05 -6.73; Si 2.27 3.05 -6.73; Si -2.27 3.05 6.73; Si 2.27 3.05 6.73; Si 4.54 4.19 -4.77; Si 4.54 4.19 4.77; W 4.54 1.94 -6.11; W 4.54 1.94 6.11; W -4.54 -2.58 -6.10; W -4.54 -2.58 6.10; W -2.27 0.80 -8.03; W 2.27 0.80 -8.03; W -2.27 0.80 8.03; W 2.27 0.80 8.03; Si 0.00 4.19 -7.42; Si 0.00 4.19 7.42; Si -4.54 -0.32 -7.42; Si -4.54 -0.32 7.42; Si 0.00 1.91 -8.72; Si 0.00 1.91 8.72; Si 0.00 -2.61 -8.72; Si 0.00 -2.61 8.72; W -2.27 -3.72 -8.03; W 2.27 -3.72 -8.03; W -2.27 -3.72 8.03; W 2.27 -3.72 8.03; Si 4.54 4.19 -7.43; Si 4.54 4.19 7.43; Si -2.27 -1.47 -9.38; Si 2.27 -1.47 -9.38; Si -2.27 -1.47 9.38; Si 2.27 -1.47 9.38; Si 4.54 1.91 -8.72; Si 4.54 1.91 8.72; W 0.00 -0.35 -10.03; W 0.00 -0.35 10.04; Si -2.27 3.05 -9.38; Si 2.27 3.05 -9.38; Si -2.27 3.05 9.38; Si 2.27 3.05 9.38; Si -4.54 -2.61 -8.72; Si -4.54 -2.61 8.72; Si -2.27 0.79 -10.58; Si 2.27 0.79 -10.58; Si -2.27 0.79 10.58; Si 2.27 0.79 10.58; W 0.00 4.17 -10.03; W 0.00 4.17 10.03; W -4.54 -0.35 -10.03; W -4.54 -0.35 10.03; Si -2.27 -3.73 -10.58; Si 2.27 -3.73 -10.58; Si -2.27 -3.73 10.58; Si 2.27 -3.73 10.58; Si 0.00 1.90 -11.37; Si 0.00 1.90 11.37; Si 0.00 -2.62 -11.37; Si 0.00 -2.61 11.38; W 4.54 4.17 -10.03; W 4.54 4.17 10.03; W -2.27 -1.48 -11.92; W 2.27 -1.48 -11.92; W -2.27 -1.48 11.92; W 2.27 -1.48 11.92; Si 4.54 1.90 -11.37; Si 4.54 1.90 11.38; W -2.27 3.04 -11.92; W 2.27 3.04 -11.92; W -2.27 3.04 11.92; W 2.27 3.04 11.92; Si -4.54 -2.62 -11.37; Si -4.54 -2.61 11.37; Si 0.00 -0.44 -12.79; Si 0.00 -0.44 12.79; Si -2.27 0.84 -13.01; Si 2.27 0.84 -13.01; Si -2.27 0.84 13.01; Si 2.27 0.84 13.01; Si 0.00 4.07 -12.79; Si 0.00 4.07 12.79; Si -4.54 -0.44 -12.79; Si -4.54 -0.44 12.79; Si -2.27 -3.68 -13.01; Si 2.27 -3.68 -13.01; Si -2.27 -3.68 13.01; Si 2.27 -3.68 13.01; Si 4.54 4.07 -12.79; Si 4.54 4.07 12.79; W 0.00 1.86 -14.13; W 0.00 -2.66 -14.13; W 4.54 1.86 -14.13; W -4.54 -2.66 -14.13"}, "run_times": ["relaxations with the learned potential PET-MAD, which propose the guest's sites, 4 runs (81 to 168 atoms): 133 to 276 s each on 16 vCPUs (AMD EPYC, Intel Xeon).", "r²SCAN relaxation, 27 runs (81 to 169 atoms): 64 to 959 s each on 8 vCPUs (AMD EPYC, Intel Xeon).", "r²SCAN single point, with a search for lower electronic states, in the DFT code, 5 runs (81 to 82 atoms): 222 to 390 s each on 8 vCPUs (AMD EPYC, Intel Xeon).", "PBEsol stresses of the perfect crystal, for its lattice, in the DFT code (3 atoms): 22 s on 16 vCPUs (AMD EPYC).", "PBEsol single point, with a search for lower electronic states, in the DFT code, 4 runs (81 to 82 atoms): 93 to 172 s each on 8 vCPUs (AMD EPYC, Intel Xeon).", "RPBE stresses of the perfect crystal, for its lattice, in the DFT code (3 atoms): 25 s on 16 vCPUs (AMD EPYC).", "RPBE single point, with a search for lower electronic states, in the DFT code, 4 runs (81 to 82 atoms): 115 to 187 s each on 8 vCPUs (AMD EPYC, Intel Xeon).", "r²SCAN single point, with a search for lower electronic states, in the DFT code, 3 runs (168 to 169 atoms): 36 to 53 s each on one H200.", "r²SCAN single point, with a search for lower electronic states, in the DFT code, 5 runs (169 atoms): 601 to 702 s each on 16 vCPUs (AMD EPYC, Intel Xeon).", "PBEsol single point, with a search for lower electronic states, in the DFT code, 2 runs (168 to 169 atoms): 361 to 436 s each on 16 vCPUs (AMD EPYC).", "RPBE single point, with a search for lower electronic states, in the DFT code (169 atoms): 634 s on 16 vCPUs (AMD EPYC).", "RPBE single point, with a search for lower electronic states, in the DFT code, 3 runs (168 to 169 atoms): 22 to 39 s each on one H200.", "r²SCAN single point, with a search for lower electronic states, in the DFT code, 4 runs (169 to 433 atoms): 44 to 61 s each on one H100.", "PBEsol single point, with a search for lower electronic states, in the DFT code, 4 runs (169 to 433 atoms): 25 to 35 s each on one H100.", "PBEsol single point, with a search for lower electronic states, in the DFT code, 2 runs (168 to 169 atoms): 30 to 35 s each on one H200.", "RPBE single point, with a search for lower electronic states, in the DFT code, 4 runs (169 to 433 atoms): 25 to 35 s each on one H100.", "r²SCAN relaxation, 2 runs (433 atoms): 15 to 18 s each on one H100."]}